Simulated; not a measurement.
{"formula": "Sr2CuGaO3S", "space_group": "P4/nmm", "property": "point defect", "of": {"defect": "S vacancy"}, "method": {"name": "r²SCAN supercell at one k-point, searched from several starting structures in PBEsol, corrected for its size, and set against HSE06's band edges", "program": "VASP 6.6.1, with our DFT code for the band edges and the permittivity, and pydefect 0.10.1 for the correction", "known_error": "Seven anion vacancies' levels were 0.6 eV from measured ones on average; formation energies were 0.5 eV off for Schottky and Frenkel pairs, nearly all in halides, and a like calculation of neutral oxygen vacancies was 0.8 eV off."}, "notes": ["Charges from +2 to 0 were calculated, in a supercell of 128 atoms whose images lie 10.9 Å apart. There, at one mean-value k-point, away from Γ, VASP relaxed six defect structures with PBEsol, and then, with r²SCAN, the best at each charge that the defect held. A relaxation stops, often at its first step in the second functional, once it is predicted to gain under 4 meV more in the first or 8 meV in the second, and that gain is counted. One that runs out of steps may have up to 50 meV left. The size correction (after Kumagai and Oba) uses a static permittivity of 13.2 to 16.0 by axis.", "O₂ is taken as no richer than at 1000 K and 1 bar, and all else is at 0 K.", "The remaining notes are on the crystal's structure and ground state.", "r²SCAN puts Cu's and Ag's filled d levels too high, so such a compound's gap is typically 0.8 to 1.5 eV too narrow, and can close."], "caution": "Some of these results are doubtful; see the notes after them.", "values": {"host_band_gap_eV": 2.06, "stable_charges": null, "transition_levels": null, "formation_energy_with_fermi_level_at_valence_band_top_eV": {"0": 1.78}, "formation_energy_with_fermi_level_in_mid_gap_eV": 1.78, "growth_for_these_energies": {"favours_the_defect": "most", "chemical_potentials_from_elements_at_0_K_eV": {"S": -1.38}, "in_equilibrium_with": ["the phases into which the crystal would decompose, in its place", "solid SrS from the Materials Project", "solid Sr₂Ga₂O₅ from the Materials Project", "solid SrSO₄ from the Materials Project", "solid Sr₄Ga₂O₇ (structure by analogy)"]}, "opposite_growth": {"chemical_potentials_from_elements_at_0_K_eV": {"S": -1.36}, "in_equilibrium_with": ["the phases into which the crystal would decompose, in its place", "solid SrS from the Materials Project", "solid Sr₂Ga₂O₅ from the Materials Project", "solid SrSO₄ from the Materials Project", "solid Sr₃Ga₄O₉ from the Materials Project"], "adds_to_formation_energy_eV": 0.02}}, "structure": {"origin_choice": 2, "cell": {"a": 3.858, "c": 15.749}, "sites": [["Sr", "2c", 0.25, 0.25, 0.1843], ["Sr", "2c", 0.25, 0.25, 0.4133], ["Cu", "2a", 0.75, 0.25, 0], ["Ga", "2c", 0.25, 0.25, 0.6884], ["O", "2c", 0.25, 0.25, 0.5693], ["O", "4f", 0.75, 0.25, 0.2884], ["S", "2c", 0.25, 0.25, 0.9099]], "relaxed_in": "r²SCAN", "starting_structure": "a calculated one from the Materials Project"}, "ground_state": {"method": "r²SCAN", "program": "our DFT code", "energy_above_hull_meV_per_atom": 15, "magnetic_order": "none"}, "notes_on_the_results": {"notes": ["Aligned by the mean electrostatic potential, HSE06's valence-band top lies 0.69 eV below r²SCAN's, and its conduction-band bottom 0.18 eV above r²SCAN's, whose gap is 1.19 eV with the supercell's settings. Unless it is said below, a deep level stays put while those edges move, so its depth changes by that edge's shift.", "The defect came out neutral at every Fermi level, but that isn't settled, and it may well have a level in the gap. It isn't clear whether one of its orbitals shifts with a band edge from r²SCAN to HSE06, which leaves its donor level (between 1.56 and 2.06 eV below the conduction-band bottom) unsettled.", "At a charge of 0, its 4 nearest Cu (at first 2.39 Å away) move about 0.25 Å inwards.", "At a charge of +2 it or the atoms near it can rearrange, but the best such structure that was found seems to miss being stable by 0.37 eV (which isn't settled) where it comes nearest: its 4 nearest Cu (at first 2.39 Å away) move about 0.35 Å outwards.", "These energies put the crystal 15 meV per atom above its competing phases of other formulas, which is within the functional's error, so it is taken as level with them, which narrows the chemical potentials' range or fixes them.", "No run was made at a negative charge, since the search stops where PBEsol shows no level of the defect's own for more electrons, so such a state isn't ruled out.", "This method gives each carrier all of its band edge's move from r²SCAN to HSE06, or none of it, though a carrier may really take a part. Carriers in a wide orbital are given all of it, which raises the calculated state by 1.4 eV at a charge of +2 and 0.7 eV at +1, and may be too much. So the energy at a charge of +2 or +1 turns on that, and isn't settled. That leaves the list of stable charges unsettled.", "The charge +1 would be stable if its energy weren't taken to move with the valence-band top from r²SCAN to HSE06. In our runs HSE06 gave about two thirds of such defects a positive charge, so any level near that band may be wrong, and +1 may be stable.", "These numbers aren't settled, and are only for information. The only charge that came out stable is 0. With the Fermi level at the valence-band top, the formation energy came out at 2.15 eV at a charge of +2 and 1.92 eV at +1."]}, "run_times": {"this_property": ["Our DFT code, r²SCAN single point (16 atoms, 36 k-points): 10 s on 4 vCPUs (AMD EPYC).", "Our DFT code, HSE06 single point (16 atoms, 98 k-points): 77 s on 16 vCPUs (AMD EPYC).", "Our DFT code, r²SCAN single point with band energies (16 atoms, 98 k-points, bands at 4 k-points): 14 s on 4 vCPUs (AMD EPYC).", "Our DFT code, r²SCAN DFPT Γ-point phonons, permittivity and Born charges with their ground state (16 atoms, 98 k-points, further k-points of its own for the field's response): 64 s on 16 vCPUs (AMD EPYC).", "pydefect, finite-size charge corrections, 6 runs: 2 to 3 s each on 4 vCPUs (AMD EPYC), summing to 13 s.", "Its runs, timed or not, include those on the perfect crystal, and any on an element, but not those behind its hull of competing phases."]}}